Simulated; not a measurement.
{"formula": "Pt6Zn5Ga", "space_group": "Immm", "property": "plasma frequency and Fermi velocity", "method": {"name": "r²SCAN", "program": "The DFT code and BoltzTraP2 26.3.1", "known_error": "In our tests on 28 metals, its plasma frequencies missed the measured ones by 13% in the median and were mostly too high, most of all in the magnets Fe and FeSn, at 1.7 and 2.6 times the measured."}, "notes": ["BoltzTraP2 interpolated the bands from 11197 irreducible k-points. The sums over the Fermi surface are at 300 K, without spin–orbit coupling. The plasma frequency is Drude's, unscreened. All electrons are taken to have one mean free path λ, which isn't calculated. Correlations that make electrons heavier are left out."], "structure": {"cell": {"a": 4.029, "b": 7.017, "c": 12.081}, "sites": [["Pt", "4g", 0, 0.2593, 0], ["Pt", "8l", 0, 0.2452, 0.3342], ["Zn", "2b", 0, 0.5, 0.5], ["Zn", "4i", 0, 0, 0.1629], ["Zn", "4j", 0.5, 0, 0.3262], ["Ga", "2c", 0.5, 0.5, 0]], "relaxed_in": "r²SCAN", "starting_structure": "a calculated one from the Alexandria database"}, "values": {"plasma_frequency_eV": 6.95, "rms_fermi_velocity_1e5_m_per_s": 11.9, "resistivity_times_mean_free_path_1e-16_ohm_m2": 12.7, "lowest_plasma_frequency_eV": 5.94, "highest_plasma_frequency_eV": 8.43, "resistivity_times_mean_free_path_along_best_axis_1e-16_ohm_m2": 8.65, "resistivity_times_mean_free_path_along_worst_axis_1e-16_ohm_m2": 17.4}, "ground_state": {"method": "r²SCAN", "program": "dft", "energy_above_hull_meV_per_atom": 4, "magnetic_order": "none"}, "notes_on_the_results": {"notes": ["The plasma frequency is 8.43 eV along b, 6.20 along a and 5.94 along c, with a root mean square of 6.95. On their own k-mesh, these sums have 0.19 states per eV and atom at the Fermi level.", "The resistivity times λ is 8.65 × 10⁻¹⁶ Ω m² along b, 15.8 along a and 17.4 along c, with a harmonic mean of 12.7."]}, "run_times": {"this_property": ["r²SCAN single point with band energies, 24 runs (12 atoms, 300 k-points): from 9 s (bands at 93 k-points) to 41 s (bands at 1,120 k-points) on 16 vCPUs, summing to 11 min.", "BoltzTraP2, band interpolation and Boltzmann transport, 4 runs (12 atoms, 5 bands): from 9 s (93 irreducible k-points) to 14 s (1,319 irreducible k-points) on 4 vCPUs (AMD EPYC), summing to 42 s.", "BoltzTraP2, band interpolation and Boltzmann transport, 2 runs (12 atoms, 5 bands): 51 s (4,063 irreducible k-points) and 7.7 min (11,197 irreducible k-points) on 32 vCPUs (AMD EPYC).", "Together these used 7.6 vCPU-hours."]}}